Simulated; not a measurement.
{"formula": "CoGa2S4", "space_group": "I-4", "property": "effective masses", "method": {"name": "r²SCAN without spin–orbit coupling or phonons, as the bare bands' conductivity masses, averaged over each edge's carriers at 300 K", "program": "The DFT code and BoltzTraP2 26.3.1"}, "notes": ["A carrier's mass is the harmonic mean over directions.", "The distance to the next band is the least at one k-point, among the states within 0.1 eV of the edge.", "The masses are averaged over magnetic domains.", "The moments are held in their order, which a real crystal may have lost at 300 K. Another order, even of nearly the same energy, can halve or double a heavy mass.", "The remaining notes are on the crystal's structure and ground state.", "r²SCAN can choose the wrong magnetic order, or give one to a crystal that really has none."], "caution": "Some of these results are doubtful; see the notes after them.", "structure": {"cell": {"a": 5.275, "c": 10.403}, "sites": [["Co", "2a", 0, 0, 0], ["Ga", "2b", 0, 0, 0.5], ["Ga", "2c", 0, 0.5, 0.25], ["S", "8g", 0.2452, 0.2546, 0.872]], "relaxed_in": "r²SCAN", "starting_structure": "a calculated one from the Materials Project"}, "values": {"electron_mass_mₑ": 2.7, "electron_masses_by_direction_mₑ": {"in the ab plane": 2.5, "along c": 3.4}, "electron_density_of_states_mass_mₑ": 3.8, "effective_density_of_conduction_states_at_300_K_per_cm3": 1.9e+20, "distance_to_the_next_conduction_band_of_its_spin_eV": 0.05, "hole_mass_mₑ": 3.4, "hole_masses_by_direction_mₑ": {"in the ab plane": 2.4, "along c": 19}, "hole_density_of_states_mass_mₑ": 6.3, "effective_density_of_valence_states_at_300_K_per_cm3": 4e+20, "distance_to_the_next_valence_band_of_its_spin_eV": 0.07}, "ground_state": {"method": "r²SCAN", "program": "dft", "energy_above_hull_meV_per_atom": 0, "magnetic_order": "antiferromagnetic"}, "notes_on_the_results": {"notes": ["The gap of these bands, 1.60 eV, is well under HSE06's, 3.10, but HSE06 can overstate the gaps of such compounds, so either may be the nearer.", "The magnetic cell is twice as large as the crystal's primitive cell. That folds the bands, so the next band can be the same one, brought from another wavevector.", "The remaining notes are on the crystal's structure and ground state.", "Without a U, the gap in r²SCAN of a compound with moments on an open d shell can be several times too narrow."], "on_the_method": {"known_error": "We have no test on magnets or on bands as narrow as its holes', whose masses depend strongly on the functional, and whose real carriers often hop as small polarons."}}, "run_times": {"this_property": ["r²SCAN single point with band energies, 6 runs (14 atoms, 128 k-points, spin-polarised): from 21 s (bands at 1 k-point) to 3.2 min (bands at 320 k-points) on 16 vCPUs, summing to 8.1 min.", "BoltzTraP2, band interpolation and Boltzmann transport (14 atoms, 14 bands, 616 irreducible k-points): 10 s on 4 vCPUs (Intel Xeon).", "Together these used 2.2 vCPU-hours."]}}